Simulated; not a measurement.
{"formula": "RbHoO2", "space_group": "R-3m", "property": "Bader charges", "method": {"name": "r²SCAN, with Bader's analysis of the density", "program": "our DFT code", "known_error": "In our tests on ten compounds of lanthanides with 4f in the core, our DFT code's charge on the lanthanide was 0.03 to 0.08 e higher than VASP's, and no other element's differed by more."}, "notes": ["A Bader charge is not an oxidation state: in a salt it's usually smaller, and in an alloy it also counts how the atoms share the space.", "Our own script averages the atoms' charges, and gives any maximum of the density on a bond between two like atoms of a non-metal or metalloid to those atoms.", "The remaining notes are on the crystal's structure and ground state.", "Ho is calculated as trivalent, with its 4f electrons held in the core, so their moment and levels are left out. Its PAW file is pslibrary's, regenerated with an added f projector that was set by agreement with VASP.", "The gap in r²SCAN is usually too narrow, but the 4f levels that are left out, above all Pr's and Tb's, can really lie inside a wide gap, and make the real one narrower still."], "structure": {"cell": {"a": 3.456, "c": 19.498}, "sites": [["Rb", "3a", 0, 0, 0], ["Ho", "3b", 0, 0, 0.5], ["O", "6c", 0, 0, 0.225]], "relaxed_in": "r²SCAN", "starting_structure": "a measured one from the Crystallography Open Database"}, "values": {"mean_charges_e": {"Rb": 0.81, "Ho": 2.12, "O": -1.47}, "mean_basin_volumes_Å3": {"Rb": 22.6, "Ho": 13.5, "O": 15.6}}, "ground_state": {"method": "r²SCAN", "program": "our DFT code", "energy_above_hull_meV_per_atom": 0, "magnetic_order_without_4f_moments": "none"}, "run_times": {"this_property": ["Our DFT code, r²SCAN single point with Bader charges (4 atoms, 578 k-points): 5 s on 4 vCPUs (AMD EPYC)."]}}